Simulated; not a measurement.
{"title": "Dissociative adsorption, on bare α-quartz SiO₂(0001), closed by siloxane bridges: ZrCl₄ dissociates at its bond to Cl", "sort": "dissociative adsorption", "process": "Steps of this sort occur in chemical vapour and atomic layer deposition. These molecules and this surface are one of many combinations that were calculated for comparison, and need not be a working process.", "equation": "ZrCl₄ → ZrCl₃* + Cl*", "notation": "A star marks what is bound to the surface.", "surface": "bare α-quartz SiO₂(0001), closed by siloxane bridges", "molecules": ["ZrCl₄, zirconium tetrachloride"], "series": [{"series": "on several surfaces: ZrCl₄ dissociates at its bond to Cl", "what_changes": "the surface", "here": "bare α-quartz SiO₂(0001), closed by siloxane bridges"}, {"series": "on bare α-quartz SiO₂(0001), closed by siloxane bridges: MCl₄ dissociates at its bond to Cl", "what_changes": "the central atom M", "here": "Zr"}, {"series": "on bare α-quartz SiO₂(0001), closed by siloxane bridges: ZrL₄ dissociates at its bond to L", "what_changes": "the ligand L", "here": "Cl"}], "method": {"slab": "The slab was cut from the bulk crystal, with five planes of Si. Its lowest layers are held at the bulk's places, and their cut bonds are capped with OH. Its top was annealed with the learned potential PET-MAD-S 1.6, and r²SCAN+rVV10 then chose among several forms. The cell has r²SCAN+rVV10's own lattice constants. Its highest filled level lies at its back. For this record DFT relaxed all but the 56 held atoms of the slab's 126 (Si₃₅H₁₄O₇₇), in a periodic cell of 12.88 by 12.88 Å at 120° (1.44 nm²) that is 27.5 Å high. Any DFT that went into making the slab beforehand, as for its lattice constants, was done in our DFT code, another plane-wave PAW code.", "dft": "Plane-wave PAW DFT in VASP 6.6.1, with a cutoff of 500 eV, the Γ point alone, Gaussian smearing of 0.01 eV and a dipole correction. Each gas is one molecule in a box, at the same cutoff. The PAW datasets are VASP's Cl_h, H_GW, O_GW_new, Si and Zr_sv_GW, whose projectors are applied in real space on slabs. Structures were converged on r²SCAN+rVV10's own forces, to 0.03 eV/Å unless a doubt says otherwise, by our optimiser, in which a learned potential only chooses the next point. Each energy is then a single point from a fresh start, with its total moment held at a whole number. Where a closed shell on a slab had orbitals that polarise easily, or a narrow gap, a start with opposed moments was tried too, and a triplet if that won, if the gap was narrow or, in r²SCAN+rVV10, if one atom had filled and empty levels close together. A molecule with a small gap was tried at other total moments. Other methods began from r²SCAN+rVV10's moments, and on a slab kept an open shell's total. The lowest state is given, and that search can miss a lower one. The values in HSE06-D3(BJ), rev-vdW-DF2 and RPBE are such single points on r²SCAN+rVV10's structures, and not those methods' own minima or saddles. RPBE has no dispersion term, so can put a state that dispersion binds, as it does a large adsorbed molecule, far too high. Short launches in RPBE start each run, seed its spins, and print the charges of r²SCAN+rVV10's orbitals, which they then hold still. Their energies and forces, of which VASP can warn, aren't used.", "search": "Paths were searched with the potential PET-MAD (PET-MAD-S 1.6, learned from r²SCAN without spin), with D3(BJ) added. From 4 choices of reacting atoms it relaxed 224 poses with the bonds half made, tried to climb from 40 of them to saddles, and drove the bonds from 20 other starts, and found 51 paths, repeats included. A second learned potential made 151 further searches for saddles and relaxed 200 poses of the adsorbed gas. The path that is given began as the second potential's proposal. 4 of the lowest paths were then tried in DFT. The record gives one that runs downhill from the gas if there is one, and otherwise the lowest, preferring those without side reactions. Each saddle has a negative curvature in DFT, and was followed down on both sides. A lower path, or another reaction altogether, may exist. Any barrier between the gas and the path's start wasn't searched for in DFT.", "clusters": "A value “on a cluster” is the slab's in HSE06-D3(BJ), plus the named method's less HSE06-D3(BJ)'s on H10Cl4O7Si5Zr, which is cut from each structure around the reacting atoms, with H on its 10 cut bonds. A gas is its own cluster. Those runs are PySCF's, all-electron and scalar-relativistic (X2C), with density fitting and no counterpoise correction. The functionals are in x2c-TZVPPall with added diffuse functions, and the VV10 and rVV10 terms are evaluated on densities that were converged without them. Whatever the cluster leaves out, such as most of a molecule's binding by dispersion, stays the hybrid's. As a test of the cut, the change from r²SCAN+rVV10 to HSE06-D3(BJ) in the barrier differs by 0.04 eV between cluster and slab, or 1% of that value. In six other cases, ωB97M-V's values on a cluster lay a mean 0.07 eV (6%) from its values on the whole slab in our DFT code, mostly binding more, and 0.19 eV (25%) for one adsorption.", "zero_point_terms": "They are harmonic, from the vibrations of 11 atoms at and around the reacting bonds, with all the others held. Each is for r²SCAN+rVV10's own states, and needn't suit a method whose value is between others. DFT's are from central differences of 0.03 Å, which soften the turning of an X–H, so that a free H₂'s or HF's reads up to about 200i cm⁻¹. "}, "known_errors": ["This sort of step missed our check against measurements. Against 2 measured activation energies of water's and methanol's sticking on Si(001), with zero-point terms added, r²SCAN+rVV10 was off by 0.45 eV on average (123% of their mean size), and too low in each. On the same structures the error was 0.27 eV (74%) in HSE06-D3(BJ), 0.33 eV (92%) in rev-vdW-DF2, 0.15 eV (40%) in RPBE. An apparent activation energy of sticking is only a rough measure of the saddle's energy from the gas. No precursor was checked. These checks, and any counts of repeated searches, are from calculations in our DFT code, another code. On our DFT code's structures for 81 cases, VASP's barriers and energies differed from that code's by a mean 0.016 eV in r²SCAN+rVV10 (1.4% of their mean size), by 0.009 eV or less in HSE06-D3(BJ) and RPBE (under 1%), and by 0.031 eV in rev-vdW-DF2 (3%). In the 38 quickest of 64 cases that were repeated whole, r²SCAN+rVV10's values differed by a median 0.013 eV (1%). But three of those searches ended with another path or site, and had values up to fourfold, or 1.5 eV, apart.", "In 97 random steps of this kind, searched with one potential, a second search with twice the tries found a path more than 0.1 eV lower, or one with no barrier, in 16, where barriers averaged 0.9 eV. Three slower ones hadn't ended, and neither search can find a mechanism that wasn't among its routes.", "In our DFT code, a finer k-mesh moved barriers and reaction energies by under 0.01 eV on average (under 1%), and by 0.17 eV at most.", "Energies are electronic ones, extrapolated to no smearing, with no zero-point, thermal or entropy terms and no spin–orbit coupling. They hold for this slab and coverage, and the slab's size wasn't varied for this case."], "doubts": ["This face is a dense and perfect network, which holds both Si atoms of an opened bridge close together. So a high energy here is probably mostly strain, and says little about an amorphous film's siloxane bridges."], "reacting_bonds": {"site_and_mechanism": "with the molecule's Zr brought to an O atom bonded to two Si, and its Cl to a Si atom bonded to four O, across the bond between those", "bonds_to_form": ["Zr127–O76", "Cl128–Si69"], "bonds_to_break": ["Zr127–Cl128", "O76–Si69"]}, "outcome": "One saddle was found on the path.", "values": [{"quantity": "barrier", "definition": "The energy of the saddle less that of the path's start.", "eV": {"r²SCAN+rVV10": 3.89, "HSE06-D3(BJ)": 3.89, "rev-vdW-DF2": 3.7, "RPBE": 4.55, "ωB97M-V on a cluster": 3.76}, "agreement": "The slab's 3 methods with dispersion span 0.19 eV, or 5% of r²SCAN+rVV10's value.", "zero_point_term_to_add_eV": {"r²SCAN+rVV10": -0.03}}, {"quantity": "saddle's energy from the gas", "definition": "The energy of the saddle less that of the reactants apart. It's negative where the saddle lies below the gas's level.", "eV": {"r²SCAN+rVV10": 3.48, "HSE06-D3(BJ)": 3.32, "rev-vdW-DF2": 3.33, "RPBE": 4.8, "ωB97M-V on a cluster": 3.24}, "agreement": "The slab's 3 methods with dispersion agree on the sign, and span 0.16 eV, or 5% of r²SCAN+rVV10's value. RPBE, without dispersion, has the same sign as r²SCAN+rVV10.", "zero_point_term_to_add_eV": {"r²SCAN+rVV10": -0.02}}, {"quantity": "reverse barrier", "definition": "The energy of the saddle less that of the path's end.", "eV": {"r²SCAN+rVV10": 0.01, "HSE06-D3(BJ)": 0.02, "rev-vdW-DF2": -0.01, "RPBE": -0.04, "ωB97M-V on a cluster": 0.01}, "agreement": "The slab's 3 methods with dispersion lie on both sides of zero, and span 0.03 eV.", "zero_point_term_to_add_eV": {"r²SCAN+rVV10": -0.01}}, {"quantity": "largest rise", "definition": "Each method's own largest rise from one state to a later one, between the reactants and the products, among the states that it calculated. In r²SCAN+rVV10 it's from the path's start to the saddle.", "eV": {"r²SCAN+rVV10": 3.89, "HSE06-D3(BJ)": 3.89, "rev-vdW-DF2": 3.71, "RPBE": 4.85, "ωB97M-V on a cluster": 3.76}, "agreement": "The slab's 3 methods with dispersion span 0.18 eV, or 5% of r²SCAN+rVV10's value.", "zero_point_term_to_add_eV": {"r²SCAN+rVV10": -0.03}}, {"quantity": "adsorption energy", "definition": "The energy of the path's start less that of the reactants apart. It's negative where the gas binds, before it reacts. Places near the reacting sites were searched, and DFT also began from the lowest pose of a separate search over the whole face.", "eV": {"r²SCAN+rVV10": -0.41, "HSE06-D3(BJ)": -0.57, "rev-vdW-DF2": -0.37, "RPBE": 0.25, "ωB97M-V on a cluster": -0.52}, "agreement": "The slab's 3 methods with dispersion agree on the sign, and span 0.20 eV, or 49% of r²SCAN+rVV10's value. RPBE, without dispersion, has the opposite sign to r²SCAN+rVV10.", "zero_point_term_to_add_eV": {"r²SCAN+rVV10": 0.01}}, {"quantity": "reaction energy"}, {"quantity": "reaction energy to the lowest product found"}], "rate_constants": {"about": "log₁₀ of rates in s⁻¹ over one saddle at one site, by harmonic transition-state theory. Each takes its method's energies, and r²SCAN+rVV10's quantum vibrations of the atoms that the zero-point terms cover, with those under 50 cm⁻¹ raised to that. The spread is that of the methods with dispersion. It isn't the whole error, since tunnelling, other paths, anharmonic motion and the other atoms' entropy are left out. None is given where a barrier is too low for the theory, or from a molecule that the method binds by under 3kT. They haven't been checked against measurements, and aren't rates of growth or etching.", "tables": [{"of": "From the gas over the saddle. It's for a free site and an ideal gas at 1 Torr, and holds while adsorbed molecules mostly desorb again. None is given where they would mostly fill the site.", "rates": [{"celsius": 100, "log10_per_second": {"r²SCAN+rVV10": -47.0, "HSE06-D3(BJ)": -44.8, "rev-vdW-DF2": -45.0, "RPBE": -64.9, "ωB97M-V on a cluster": -43.8}, "spread_in_decades": 3.2}, {"celsius": 200, "log10_per_second": {"r²SCAN+rVV10": -37.0, "HSE06-D3(BJ)": -35.3, "rev-vdW-DF2": -35.4, "RPBE": -51.1, "ωB97M-V on a cluster": -34.4}, "spread_in_decades": 2.6}, {"celsius": 300, "log10_per_second": {"r²SCAN+rVV10": -30.4, "HSE06-D3(BJ)": -29.0, "rev-vdW-DF2": -29.1, "RPBE": -42.0, "ωB97M-V on a cluster": -28.3}, "spread_in_decades": 2.1}, {"celsius": 400, "log10_per_second": {"r²SCAN+rVV10": -25.7, "HSE06-D3(BJ)": -24.5, "rev-vdW-DF2": -24.6, "RPBE": -35.7, "ωB97M-V on a cluster": -23.9}, "spread_in_decades": 1.8}]}, {"of": "From the path's start over the saddle. The molecule can desorb instead, so this doesn't rank gases by how readily they react.", "rates": [{"celsius": 100, "log10_per_second": {"r²SCAN+rVV10": -40.4, "HSE06-D3(BJ)": -40.5, "rev-vdW-DF2": -37.9, "RPBE": null, "ωB97M-V on a cluster": -38.7}, "spread_in_decades": 2.6}, {"celsius": 200, "log10_per_second": {"r²SCAN+rVV10": -29.4, "HSE06-D3(BJ)": -29.5, "rev-vdW-DF2": -27.4, "RPBE": null, "ωB97M-V on a cluster": -28.1}, "spread_in_decades": 2.1}, {"celsius": 300, "log10_per_second": {"r²SCAN+rVV10": -22.3, "HSE06-D3(BJ)": -22.3, "rev-vdW-DF2": -20.6, "RPBE": null, "ωB97M-V on a cluster": -21.2}, "spread_in_decades": 1.7}, {"celsius": 400, "log10_per_second": {"r²SCAN+rVV10": -17.2, "HSE06-D3(BJ)": -17.2, "rev-vdW-DF2": -15.8, "RPBE": null, "ωB97M-V on a cluster": -16.3}, "spread_in_decades": 1.4}]}]}, "notes": ["HSE06-D3(BJ)'s exact exchange is on VASP's coarser grid (PRECFOCK = Fast). "], "states": {"about": "All of these are r²SCAN+rVV10's, unless a key names another method. An atom's number is its place in the cell, and a bonded neighbour is any atom within about 1.3 times the sum of the covalent radii, which at a saddle can be a mere contact. Energies count from the surface before the step, with any arriving gas far away. An imaginary wavenumber is from DFT's curvature along a direction that the optimiser's model gave, so its size is roughly a lower limit. A slab's gap and edges are those of the whole thin slab at its k-points, surface states and underside included, so they aren't the material's own. Where a molecule has no bound empty level, its LUMO is a state of its box. The dipole is the whole cell's, and is positive where its positive end is on top. Bader's charges are from VASP's smooth valence density, in basins that critic2 found, and in tests lay up to 0.23 e from those of our DFT code (about 6% of Si's, and 10% of H's). ", "in_order": [{"state": "the surface before the step", "is": "a minimum", "lengths_Å": {"O76–Si69": 1.6}, "bonded_neighbours_Å": {"Si69": "O76 1.60, O125 1.61, O81 1.61, O60 1.62", "O76": "Si69 1.60, Si91 1.61"}, "bader_charges_e": {"Si69": 3.24, "O76": -1.62}, "gap_eV": {"r²SCAN+rVV10": 6.52, "HSE06-D3(BJ)": 7.71}, "band_edges_from_the_vacuum_eV": {"r²SCAN+rVV10": {"highest_filled": -8.78, "lowest_empty": -2.26}, "HSE06-D3(BJ)": {"highest_filled": -9.72, "lowest_empty": -2.01}}, "dipole_e_Å": -0.37}, {"state": "the arriving gas", "is": "a molecule of ZrCl₄", "lengths_Å": {"Zr127–Cl128": 2.32}, "bonded_neighbours_Å": {"Zr127": "Cl130 2.32, Cl129 2.32, Cl128 2.32, Cl131 2.32", "Cl128": "Zr127 2.32"}, "bader_charges_e": {"Zr127": 2.34, "Cl128": -0.58}, "homo_lumo_gap_eV": {"r²SCAN+rVV10": 5.3, "HSE06-D3(BJ)": 6.2}}, {"state": "the path's start", "is": "a minimum", "energy_eV": -0.41, "lengths_Å": {"Zr127–O76": 4.84, "Cl128–Si69": 4.27, "Zr127–Cl128": 2.32, "O76–Si69": 1.6}, "bonded_neighbours_Å": {"Si69": "O76 1.60, O81 1.61, O125 1.61, O60 1.62", "O76": "Si69 1.60, Si91 1.61", "Zr127": "Cl131 2.32, Cl128 2.32, Cl129 2.33, Cl130 2.33", "Cl128": "Zr127 2.32"}, "bader_charges_e": {"Si69": 3.24, "O76": -1.62, "Zr127": 2.34, "Cl128": -0.58, "sum over the atoms from the gas": 0.02}, "gap_eV": {"r²SCAN+rVV10": 5.21, "HSE06-D3(BJ)": 6.13}, "dipole_e_Å": -0.41}, {"state": "the saddle", "is": "a saddle", "energy_eV": 3.48, "lengths_Å": {"Zr127–O76": 2.03, "Cl128–Si69": 2.09, "Zr127–Cl128": 3.46, "O76–Si69": 2.85}, "angles_deg": {"Cl128–Zr127–O76": 86, "Si69–O76–Zr127": 88, "Zr127–Cl128–Si69": 72, "O76–Si69–Cl128": 103}, "bonded_neighbours_Å": {"Si69": "O125 1.62, O81 1.63, O60 1.67, Cl128 2.09, Si88 2.52", "O76": "Si91 1.59, Zr127 2.03", "Zr127": "O76 2.03, O125 2.47, Cl131 2.32, Cl130 2.34, Cl129 2.38", "Cl128": "Si69 2.09"}, "bader_charges_e": {"Si69": 3.14, "O76": -1.48, "Zr127": 2.46, "Cl128": -0.71, "sum over the atoms from the gas": -0.02}, "gap_eV": {"r²SCAN+rVV10": 4.79, "HSE06-D3(BJ)": 5.73}, "dipole_e_Å": -0.93, "other_bonds_since_the_reactants": "O125–Zr127 formed"}, {"state": "the path's end", "is": "a minimum", "lengths_Å": {"Zr127–O76": 2.01, "Cl128–Si69": 2.07, "Zr127–Cl128": 3.7, "O76–Si69": 3.08}, "bonded_neighbours_Å": {"Si69": "O125 1.62, O81 1.63, O60 1.67, Cl128 2.07, Si88 2.51", "O76": "Si91 1.58, Zr127 2.01", "Zr127": "O76 2.01, O125 2.48, Cl131 2.32, Cl130 2.34, Cl129 2.38", "Cl128": "Si69 2.07"}, "bader_charges_e": {"Si69": 3.14, "O76": -1.48, "Zr127": 2.47, "Cl128": -0.71, "sum over the atoms from the gas": -0.03}, "gap_eV": {"r²SCAN+rVV10": 4.75, "HSE06-D3(BJ)": 5.69}, "dipole_e_Å": -0.93, "other_bonds_since_the_reactants": "O125–Zr127 formed"}]}, "structures": {"about": "Positions in Å of the reacting groups and the atoms that hold them, with the vacuum along +z. The slab is periodic in its plane, so two bonded atoms may be printed a cell apart. The minima and saddles are r²SCAN+rVV10's.", "the path's start": "O60 6.79 5.02 11.68; Si69 6.91 5.10 13.30; O76 7.95 6.26 13.69; O81 5.46 5.38 13.93; Si88 4.19 4.62 13.29; Si91 7.87 7.81 13.29; O125 7.44 3.69 13.85; Zr127 9.96 4.08 17.52; Cl128 9.24 6.14 16.72; Cl129 8.53 2.36 16.87; Cl130 12.16 3.67 16.89; Cl131 9.90 4.17 19.84", "the saddle": "O60 6.35 4.23 12.07; Si69 6.26 4.38 13.73; O76 8.09 6.46 14.42; O81 5.21 5.63 13.76; Si88 3.90 4.93 13.06; Si91 7.93 7.78 13.56; O125 7.84 4.10 13.99; Zr127 8.74 5.29 15.95; Cl128 5.80 3.51 15.57; Cl129 9.13 3.06 16.67; Cl130 10.76 6.26 16.64; Cl131 7.31 6.13 17.58", "the path's end": "O60 6.32 4.15 12.07; Si69 6.23 4.28 13.74; O76 8.23 6.52 14.44; O81 5.23 5.56 13.81; Si88 3.91 4.94 13.08; Si91 7.99 7.80 13.56; O125 7.83 4.17 13.98; Zr127 8.88 5.32 15.91; Cl128 5.81 3.28 15.50; Cl129 9.18 3.06 16.62; Cl130 10.90 6.24 16.66; Cl131 7.37 6.06 17.52"}, "run_times": ["search for the step's paths with the learned potential PET-MAD and D3(BJ) (131 atoms): 5,879 s on 16 vCPUs (AMD EPYC).", "first guesses at the step's saddles with the learned potential PET-MAD and D3(BJ) (131 atoms): 820 s on 16 vCPUs (AMD EPYC).", "searches for saddles and their ends with a learned potential, and not DFT, 3 runs (131 atoms): 37 to 198 s each on one shared H100.", "relaxations with a learned potential, and not DFT, 2 runs (131 atoms): 17 to 42 s each on one shared H100.", "checks of the proposed structures with the learned potential PET-MAD and D3(BJ), 2 runs (131 atoms): 18 to 288 s each on 8 vCPUs (AMD EPYC, Intel Xeon).", "search for the lowest product with the learned potential PET-MAD and D3(BJ) (131 atoms): 547 s on 16 vCPUs (AMD EPYC).", "single points of a molecule or a capped cluster in HSE06-D3(BJ), ωB97M-V, r²SCAN+rVV10, in a triple-zeta basis, in PySCF (22 atoms): 174 s on 16 vCPUs (Intel Xeon).", "single points of a molecule or a capped cluster in HSE06-D3(BJ), ωB97M-V, r²SCAN+rVV10, in a triple-zeta basis, in PySCF (5 atoms): 51 s on 8 vCPUs (AMD EPYC).", "single points of a molecule or a capped cluster in HSE06-D3(BJ), ωB97M-V, r²SCAN+rVV10, in a triple-zeta basis, in PySCF, 3 runs (27 atoms): 280 to 372 s each on 32 vCPUs (AMD EPYC, Intel Xeon)."]}